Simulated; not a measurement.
{"formula": "PbCdGe2Cl8", "space_group": "P-1", "property": "effective masses", "method": {"name": "r²SCAN+rVV10 without spin–orbit coupling or phonons, as the bare bands' conductivity masses, averaged over each edge's carriers at 300 K", "program": "The DFT code and BoltzTraP2 26.3.1", "known_error": "Without spin–orbit coupling, masses in compounds of Tl, Pb, Bi, Po or At can be far off, and in our tests on two lead chalcogenides were about four times the measured ones or more."}, "notes": ["A carrier's mass is the harmonic mean over directions.", "The distance to the next band is the least at one k-point, among the states within 0.1 eV of the edge.", "Spin–orbit coupling on its heavy atoms can change the masses markedly.", "Coordinates of k are in the reciprocal axes of the conventional cell.", "The remaining notes are on the crystal's structure and ground state.", "Without spin–orbit coupling, the gap in r²SCAN+rVV10 of a halide of Tl or Pb is typically about 10% too narrow.", "With spin–orbit coupling a gap in r²SCAN+rVV10 is usually too narrow, so it needn't be nearer the real one than the gap without."], "values": {"electron_mass_mₑ": 0.75, "electron_masses_by_direction_mₑ": {"at 9° from [1−10]": 0.4, "at 14° from [111]": 1.2, "at 7° from [11−1]": 1.6}, "electron_density_of_states_mass_mₑ": 1.3, "effective_density_of_conduction_states_at_300_K_per_cm3": 3.9e+19, "conduction_bottom_at": "near k = (0.29, −0.24, 0.41)", "distance_to_the_next_conduction_band_eV": 0.62, "hole_mass_mₑ": 1.9, "hole_masses_by_direction_mₑ": {"at 14° from [111]": 1.1, "at 14° from [01−1]": 2.0, "at 20° from a": 4.7}, "hole_density_of_states_mass_mₑ": 3.3, "effective_density_of_valence_states_at_300_K_per_cm3": 1.5e+20, "valence_top_at": "near k = (0.18, −0.11, 0.46)", "distance_to_the_next_valence_band_eV": 0.07}, "structure": {"cell": {"a": 5.946, "b": 6.667, "c": 8.336, "alpha": 89.13, "beta": 90.58, "gamma": 88.18}, "sites": [["Pb", "1a", 0, 0, 0], ["Cd", "1b", 0, 0, 0.5], ["Ge", "2i", 0.4841, 0.4537, 0.2616], ["Cl", "2i", 0.2122, 0.8163, 0.278], ["Cl", "2i", 0.2425, 0.3313, 0.4598], ["Cl", "2i", 0.287, 0.8794, 0.7356], ["Cl", "2i", 0.2615, 0.3544, 0.0403]], "relaxed_in": "r²SCAN+rVV10", "starting_structure": "a calculated one from the Alexandria database"}, "ground_state": {"method": "r²SCAN+rVV10", "program": "dft", "energy_above_hull_meV_per_atom": 57, "magnetic_order": "none"}, "run_times": {"this_property": ["r²SCAN+rVV10 single point with band energies, 5 runs (12 atoms, 32 k-points): from 6 s (bands at 74 k-points) to 22 s (bands at 320 k-points) on 16 vCPUs, summing to 68 s.", "r²SCAN+rVV10 single point with band energies (12 atoms, 32 k-points, bands at 2 k-points): 17 s on 4 vCPUs (Intel Xeon).", "BoltzTraP2, band interpolation and Boltzmann transport (12 atoms, 4 bands, 565 irreducible k-points): 5 s on 4 vCPUs (Intel Xeon).", "Together these used 20 vCPU-minutes."]}}